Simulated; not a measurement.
{"film": "amorphous In–Ga–Zn oxide (In:Ga:Zn = 1:1:2)", "defect": "one added H", "method": "Plane-wave PAW DFT in VASP 6.6.1, with the potentials In_d, Ga_d_GW, Zn, O and H, at 450 eV, in a periodic amorphous cell of about 72 metal atoms, made self-consistent at the one k-point (¼, ¼, ¼). Each run begins with a rough one in PBEsol, which in a charged cell gives a BRMIX warning, as it starts from neutral atoms. Every run is a single point at a structure that r²SCAN relaxed in our DFT code, in a cell that a learned potential had quenched. A defect's structure is a minimum from a search about one site. It needn't be the lowest there, nor its charge the stable one. The cell has one defect for about 100 O, and a uniform background cancels any charge. Its O are matched to the perfect film's by the least movement, which also names any vacant site, and a distance from the defect is from the nearest of that site and its H. The O K edge is the absorption of X-rays by one O's 1s electron, in the dipole approximation, as the mean of three polarisations. The cell is made self-consistent, without spin, with a whole 1s electron or half of one taken from that O and from the cell, in the meta-GGA r²SCAN or LAK. With that density held, the empty levels are found at four special k-points. A line's energy is its level, plus the cost in total energy of the whole hole in the same functional, plus one constant for each method, which puts crystalline ZnO's highest peak at 537.6 eV, the median of seven published spectra, which span 1.1 eV. Lines are Gaussians, 1 eV wide at half height, and there are no vibrations or excitations of a second electron. Everything is for 528 to 548 eV. The edge is where the cross-section first reaches 0.25 Mb, the mean energy is weighted by it, and a peak is a maximum that stands out by 3% of the highest. An initial-state shift is the depth of r²SCAN's 1s level with no hole, less the mean in the perfect cell. For that, the levels of the half of the atoms that lie furthest from the defect are aligned with the perfect cell's. The O is the hydroxyl's, or at a vacancy the one within 4 Å whose level the vacancy changes most, up or down. It's compared with the O at the same site of the perfect film. A film's spectrum would be the mean over all its O. The initial-state shifts aren't corrected for the charged defect's periodic images or background. In, Ga and Zn count as bonded to O within 2.65, 2.35 and 2.5 Å, and to H within 2.45, 2.2 and 2.25, and H to O within 1.3.", "film's_making": "The film is modelled by 8 cubic, periodic and stoichiometric cells of 162 atoms, with no surface and no hydrogen of their own. A learned potential cooled each from a melt, at 30 K/ps from 1,900 to 700 K, at no pressure. Most compositions were cooled more slowly, but those like this one then tend to crystallise. r²SCAN relaxed the cells to zero pressure, though a cube keeps a shear stress of about 1 GPa, and aged them: it put a vacancy (neutral, and +2) or a proton at each O, or a hydride beside each metal atom, relaxed, undid that and relaxed again, and kept any form that was over 0.04 eV lower with no O–O or metal–metal bond. A wider search can still find lower ones. A sputtered or ALD film isn't made so, and its structure may differ.", "known_errors": "At three sites in r²SCAN with a whole hole, a 3×3×3 mesh in place of the four k-points changed the cross-section by 1% on average, and moved the edge and peaks by at most 0.1 eV, though a faint peak can come or go. No larger cell was tried, and no second code has repeated a spectrum.", "lab_check": "Six measured peaks of crystalline β-Ga₂O₃, In₂O₃ and Mg(OH)₂ were compared with our nearest ones. On the scale that we had fixed beforehand, from the highest peaks of ZnO and MgO, r²SCAN's with a whole hole were 1.0 eV off on average, or 30% of the peaks' spacing, which misses our bar of 15%. That matched different peaks of MgO, so after seeing the spectra we set the scale here on ZnO alone. On it the miss is 0.5 eV (15%) with a whole hole in either functional, which is no fresh test. Half a hole does as well on the oxides, but gives no separate first peak in the hydroxide. The heights weren't checked, and we found no measured spectrum of a film like these or of a defect.", "series": "O K edges: added H atoms in amorphous In–Ga–Zn oxide (In:Ga:Zn = 1:1:2)", "cell": {"name": "cell 6, site 116", "atoms_with_no_defect": "In18 Ga18 Zn36 O90", "side_Å": 12.8, "film's_density_g/cm³": 5.67}, "charge": "+1", "hydrogen_is": "a hydroxyl", "atoms_within_4_Å_of_the_defect_or_described_below,_by_their_numbers_in_this_cell,_xyz_in_Å": "H 162: 0.00 0.00 0.00; O 106: 0.36 -0.57 -0.73; O 155: -0.24 0.94 1.40; Zn 44: 1.60 0.32 1.52; Zn 56: -0.63 -2.40 -0.40; In 2: -1.04 -0.19 -2.36; O 92: -1.02 -2.11 1.39; In 7: 2.16 0.68 -1.58; In 13: -1.72 -0.34 2.14; O 77: 2.69 1.27 0.32; O 81: 1.62 -1.44 2.19; Zn 38: -0.38 2.81 1.28; O 154: -1.96 1.64 -1.89; O 113: 0.65 1.29 -2.85; O 123: -2.23 -1.86 -1.54; O 132: -3.29 -0.36 0.64; Ga 20: 0.26 -2.68 2.69; O 76: 0.24 -1.32 -3.62; O 146: 3.02 -1.10 -2.34", "about_this_form": ["A wider search in r²SCAN has since found a lower form at this site and charge."], "O": "atom 106", "is": "a hydroxyl's O", "neighbours_(and_how_many_O_each_metal_has)": "Zn at 2.10 Å (4 O), In at 2.18 Å (6 O), In at 2.35 Å (5 O); H at 0.996 Å", "from_the_defect_Å": 1.0, "in_the_perfect_film": "Zn at 1.98 Å (4 O), Zn at 2.07 Å (4 O), In at 2.14 Å (6 O), In at 2.24 Å (5 O)", "moved_from_there_Å": 0.22, "initial-state_shift_in_r²SCAN_eV": 0.7, "of_which_the_change_from_the_perfect_film_eV": 1.23, "absorption_in_the_perfect_film": {"cross-section_in_Mb_at_every_0.5_eV_from_528_eV": {"r²SCAN, whole hole": "0.00 0.00 0.00 0.00 0.01 0.03 0.08 0.20 0.41 0.61 0.76 0.84 0.85 0.72 0.65 0.73 0.91 0.99 0.95 0.88 0.83 0.78 0.77 0.71 0.58 0.45 0.39 0.38 0.35 0.30 0.27 0.28 0.30 0.31 0.27 0.25 0.29 0.36 0.41 0.41 0.37", "r²SCAN, half a hole": "0.00 0.00 0.00 0.01 0.03 0.07 0.13 0.24 0.38 0.56 0.77 0.86 0.82 0.75 0.67 0.77 0.96 1.03 1.03 1.04 1.07 1.09 1.07 0.98 0.81 0.67 0.58 0.52 0.44 0.37 0.35 0.35 0.37 0.33 0.28 0.30 0.36 0.43 0.47 0.45 0.40", "LAK, whole hole": "0.00 0.00 0.00 0.00 0.01 0.04 0.10 0.22 0.43 0.60 0.73 0.85 0.84 0.69 0.66 0.77 0.89 0.92 0.88 0.83 0.79 0.75 0.72 0.66 0.56 0.44 0.38 0.38 0.36 0.31 0.28 0.28 0.30 0.30 0.26 0.25 0.30 0.36 0.40 0.38 0.35"}, "peaks_in_eV_(and_Mb)": {"r²SCAN, whole hole": "533.8 (0.86), 536.5 (0.99), 544.4 (0.31), 547.2 (0.41)", "r²SCAN, half a hole": "533.5 (0.86), 538.6 (1.09), 547.1 (0.47)", "LAK, whole hole": "533.7 (0.88), 536.3 (0.92), 544.3 (0.31), 547.1 (0.40)"}, "edge_eV": {"r²SCAN, whole hole": 531.63, "r²SCAN, half a hole": 531.52, "LAK, whole hole": 531.57}, "mean_energy_eV": {"r²SCAN, whole hole": 538.28, "r²SCAN, half a hole": 538.53, "LAK, whole hole": 538.25}}, "absorption_with_the_defect": {"cross-section_in_Mb_at_every_0.5_eV_from_528_eV": {"r²SCAN, whole hole": "0.00 0.00 0.00 0.00 0.00 0.00 0.00 0.00 0.01 0.05 0.14 0.32 0.52 0.63 0.74 0.90 0.98 1.04 1.03 1.02 1.16 1.24 1.14 1.07 1.05 0.94 0.76 0.57 0.42 0.34 0.32 0.31 0.28 0.25 0.24 0.27 0.30 0.28 0.26 0.28 0.35", "r²SCAN, half a hole": "0.00 0.00 0.00 0.00 0.00 0.00 0.00 0.01 0.03 0.08 0.18 0.30 0.41 0.55 0.72 0.77 0.78 0.81 0.83 0.91 0.99 1.01 1.05 1.16 1.37 1.52 1.39 1.06 0.79 0.63 0.52 0.44 0.36 0.33 0.33 0.36 0.34 0.30 0.31 0.37 0.43", "LAK, whole hole": "0.00 0.00 0.00 0.00 0.00 0.00 0.00 0.00 0.01 0.04 0.13 0.28 0.47 0.60 0.76 0.97 1.04 1.02 0.99 0.98 1.11 1.24 1.16 1.02 0.97 0.89 0.74 0.58 0.44 0.35 0.32 0.32 0.30 0.26 0.25 0.27 0.29 0.28 0.26 0.28 0.33"}, "peaks_in_eV_(and_Mb)": {"r²SCAN, whole hole": "536.7 (1.05), 538.4 (1.24), 546.1 (0.30)", "r²SCAN, half a hole": "540.5 (1.52)", "LAK, whole hole": "536.0 (1.04), 538.5 (1.24), 546.1 (0.29)"}, "edge_eV": {"r²SCAN, whole hole": 533.34, "r²SCAN, half a hole": 533.3, "LAK, whole hole": 533.41}, "mean_energy_eV": {"r²SCAN, whole hole": 539.1, "r²SCAN, half a hole": 539.76, "LAK, whole hole": 539.12}}, "change_from_the_perfect_film_eV": {"edge": {"r²SCAN, whole hole": 1.7, "r²SCAN, half a hole": 1.78, "LAK, whole hole": 1.84}, "mean energy": {"r²SCAN, whole hole": 0.82, "r²SCAN, half a hole": 1.22, "LAK, whole hole": 0.87}}, "run_times": ["r²SCAN ground state, with core levels and field gradients, in VASP, 2 runs (162 to 163 atoms): 575 to 657 s each on 16 vCPUs (AMD EPYC).", "r²SCAN single point with a core hole, and its absorption at that density, in VASP, 2 runs (162 to 163 atoms): 1,717 to 3,376 s each on 16 vCPUs (AMD EPYC, Intel Xeon).", "r²SCAN single point with half a core hole, and its absorption at that density, in VASP, 2 runs (162 to 163 atoms): 2,173 to 2,252 s each on 16 vCPUs (AMD EPYC, Intel Xeon).", "LAK single point with a core hole, and its absorption at that density, in VASP, 2 runs (162 to 163 atoms): 2,117 to 2,442 s each on 16 vCPUs (AMD EPYC).", "LAK ground state, with core levels and field gradients, in VASP, 2 runs (162 to 163 atoms): 690 to 863 s each on 16 vCPUs (AMD EPYC, Intel Xeon)."]}